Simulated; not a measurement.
{"step": "Si2H6* → SiH3SiH2* + H*", "covered_by": "Cl*, 11 in the cell, or 9.5 a nm²", "face": "NiSi₂(111)", "about": "Part of a network of reactions for the thermal atomic layer deposition of NiSi2 on itself. The slab was cut from the crystal at rev-vdW-DF2's lattice (a = 5.437 Å), and is 10.9 Å thick, with its lowest 50% of atoms held and Si outermost. In rev-vdW-DF2 it had the lowest surface energy of 18 endings of 9 low-index faces that aren't polar, each in its smallest cell, at chemical potentials midway between those of the film's equilibria with its two neighbouring solids. In rev-vdW-DF2's tests of this slab with Cl, CO and an adatom, a finer k-mesh than the energies' moved an energy of adsorption by up to 0.02 eV (2.5%), a wider cell (where the site was the same) by 0.009 eV (1.1%), and more held layers by 0.01 eV (1.2%), where the percentages are of those energies' mean size.", "method": "Plane-wave PAW DFT in our DFT code. rev-vdW-DF2 made the structures and vibrations, from starts that learned potentials proposed, and r²SCAN+rVV10, optB88-vdW and RPBE are single points on those structures. optB88-vdW is close kin to rev-vdW-DF2, so their agreement shows little. RPBE has no dispersion, so it binds large fragments too weakly, to the slab and to each other. A star marks what is adsorbed. Energies are electronic, with no zero-point energy unless they say so. PET-MAD ran with D3 dispersion. The slab is Ni36Si72, with its lowest 54 atoms held, in a cell of 1.15 nm² by 30 Å, with a dipole correction. Its k-mesh is 2×2 shifted for structures and 3×3 shifted for energies, which are extrapolated from a Gaussian smearing of 0.2 eV. Each energy had a search for lower electronic states. rev-vdW-DF2's also tested for a magnet, and the other methods have spin only where it found one. In a bond or a structure the slab's atoms are marked (s) and the layer's (l), and z is from the slab's highest atom under the layer alone. Atoms count as bonded within 1.22 times the sum of their covalent radii plus 0.1 Å, and hollows of different stacking aren't told apart. Wavenumbers are with the slab held still, so by the reduced mass the stretch of a bond to one of its atoms is too low, by up to about half where that atom is much the lighter. The layer is held still too, so the stretch of a heavy atom's bond to one of its light atoms can be several times too low. The layer's copies are spectators, and whatever the equation names is added to them. Every structure has that same count, which stay whole on the slab but are arranged anew, and its energy is taken against the layer alone, as its own search arranged it, which needn't be the lowest way. What is added can squeeze the spectators into the rest of a small cell, which can cost more than on a wide face at this coverage. Only a metal atom that is added, bare or in a complex, may bond to spectators, and not if one of its ligands is their like. Any other bond to one counts as another species, and so as another step. Whether such a layer would form, or last at a process's temperature, isn't tested here. Each reactant and product is at its lowest found, in a cell of its own with the whole layer. But Si2H6* was sought by landing the free molecule, so a lower form may lie behind a barrier. A path may pass through such a form, and the values still count from the given one.", "the_layer_alone_in_rev-vdW-DF2": {"copies_by_their_bonds": {"Cl to 1 Si": 9, "Cl to 1 Ni and 1 Si": 2}, "it_rebuilds_the_face": "It moves atoms of the slab by up to about 1.1 Å."}, "search": "The learned potential PET-MAD began 18 scans and 40 guesses with the bonds half made, tried tops in 112 further arrangements of the spectators, and refined the lowest. DFT tried 2 of its lowest paths, and a lower one may exist. Moves between sites, of the spectators too, are taken to be faster than the step.", "known_errors": ["Against 15 barriers of small molecules on Ru, Rh, Ir and NiAl, derived from measurements (three are those of functionals that match molecular beams, one of them RPBE), the mean absolute error was 0.41 eV (46% of the mean size) in rev-vdW-DF2, 0.50 (55%) in r²SCAN+rVV10, 0.35 (39%) in optB88-vdW and 0.16 (18%) in RPBE. On average rev-vdW-DF2 put the 7 from the gas 0.56 eV (77%) too low, the 5 splittings on the surface 0.29 eV (31%) too low and the 3 recombinations 0.28 eV (22%) too high. In rev-vdW-DF2, 29 differences between them of over 0.2 eV (0.87 on average) were 58% off, and 86% had the right sign. So rev-vdW-DF2 missed our pass mark (0.2 eV and 25%, with differences under 50% off and 85% right in sign). RPBE met it. Trends between faces are barely tested. No measured case had a halogen, a precursor or a large ligand, or was on Mo or a silicide.", "That check is of clean faces. Among spectators only two values were checked, water's binding among O on Ru and CO's barrier to burning among O on Rh (with 0.44 of a layer, against the measured 0.5), and the mean absolute error was 0.18 eV (20% of the mean size) in rev-vdW-DF2, 0.33 (37%) in r²SCAN+rVV10, 0.18 (21%) in optB88-vdW and 0.27 (30%) in RPBE. These are too few for a pass.", "A lower arrangement may exist. A fragment that is no step's reactant has seldom had such a start.", "Of 161 random states and tops on covered faces, a search twice as long from another seed found one lower by over 0.1 eV for 29 (18%), by 1.12 eV at most, and only a higher one for 25. It found one for 1 of the 2 that had none.", "In 14 random cases with no spin in the narrower cells, VASP's r²SCAN+rVV10 gave the saddles' heights over their two ends within 0.008 eV of this program's on average (1.0% of their mean size), and 0.04 eV at worst."], "outcome": "The top is a saddle that was converged on DFT's forces, with a negative curvature along its mode. DFT relaxations from its two sides gave the structures before and after it. Those could stop at 0.05 eV/Å, so either may be a shelf and no true minimum.", "top_above_the_reactants_eV": {"covered": {"rev-vdW-DF2": 1.56, "r²SCAN+rVV10": 1.63, "optB88-vdW": 1.65, "RPBE": 2.58, "range": "1.02 eV, 55% of their mean size (0.09 eV without RPBE)"}, "clean": {"rev-vdW-DF2": 0.55, "r²SCAN+rVV10": 0.57, "optB88-vdW": 0.6, "RPBE": 0.67}}, "top_above_the_free_molecule_eV": {"covered": {"rev-vdW-DF2": 1.3, "r²SCAN+rVV10": 1.38, "optB88-vdW": 1.27, "RPBE": 2.73, "range": "1.46 eV, 87% of their mean size (0.11 eV without RPBE)", "signs": "agree"}, "clean": {"rev-vdW-DF2": 0.19, "r²SCAN+rVV10": 0.22, "optB88-vdW": 0.16, "RPBE": 0.87}}, "top_above_the_products_eV": {"covered": {"rev-vdW-DF2": 0.97, "r²SCAN+rVV10": 1.09, "optB88-vdW": 1.04, "RPBE": 0.94, "range": "0.15 eV, 15% of their mean size (0.12 eV without RPBE)"}, "clean": {"rev-vdW-DF2": 1.31, "r²SCAN+rVV10": 1.55, "optB88-vdW": 1.33, "RPBE": 1.36}}, "reaction_energy_eV": {"covered": {"rev-vdW-DF2": 0.59, "r²SCAN+rVV10": 0.54, "optB88-vdW": 0.62, "RPBE": 1.64, "range": "1.10 eV, 130% of their mean size (0.08 eV without RPBE)", "signs": "agree"}, "clean": {"rev-vdW-DF2": -0.76, "r²SCAN+rVV10": -0.98, "optB88-vdW": -0.74, "RPBE": -0.68}}, "rise_of_the_top_from_the_clean_face_eV": {"rev-vdW-DF2": 1.1, "r²SCAN+rVV10": 1.16, "optB88-vdW": 1.12, "RPBE": 1.86, "range": "0.76 eV, 58% of their mean size (0.06 eV without RPBE)", "signs": "agree"}, "rates": {"about": "By transition-state theory, at kT/h over the highest in free energy of the top and the two sides, with no tunnelling, diffusion or count of equivalent paths. Where two fragments meet, a constant is per site, and is to be multiplied by both coverages. The adsorbate's atoms vibrate harmonically on a rigid slab, with imaginary modes and those under 50 cm⁻¹ raised to that, which understates the entropy of what is loosely bound. They leave out the layer's own vibrations and the entropy of its arrangements.", "°C": [200, 300, 400], "forward": {"rev-vdW-DF2_zero_point_change_to_the_top_eV": -0.06, "rev-vdW-DF2_prefactor_over_the_top_at_300_°C_per_s": "2.5e+11", "log10_rate_constant_per_s": {"rev-vdW-DF2": [-4.6, -1.8, 0.1], "r²SCAN+rVV10": [-5.4, -2.4, -0.4], "optB88-vdW": [-5.6, -2.6, -0.5], "RPBE": [-15.5, -10.8, -7.5], "range": [10.9, 9.0, 7.6], "range_without_RPBE": [1.0, 0.8, 0.6]}}, "backward": {"rev-vdW-DF2_zero_point_change_to_the_top_eV": -0.09, "rev-vdW-DF2_prefactor_over_the_top_at_300_°C_per_s": "4.5e+13", "log10_rate_constant_per_s": {"rev-vdW-DF2": [4.1, 5.9, 7.1], "r²SCAN+rVV10": [2.8, 4.8, 6.2], "optB88-vdW": [3.4, 5.3, 6.6], "RPBE": [4.4, 6.1, 7.3], "range": [1.6, 1.3, 1.1], "range_without_RPBE": [1.3, 1.1, 0.9]}}, "from_the_gas": {"about": "Of an ideal gas that is trapped at every collision, and then either leaves or takes this step, on 15 sites a nm². It assumes a free way to where the path begins, which may be a ready hole in the layer, so the real chance may be orders of magnitude lower.", "collisions_per_site_and_s_at_10_Pa": [10000.0, 9300.0, 8600.0], "log10_chance_per_collision_if_the_way_in_is_free": {"rev-vdW-DF2": [-17.1, -14.6, -12.8], "r²SCAN+rVV10": [-18.0, -15.3, -13.4], "optB88-vdW": [-16.9, -14.4, -12.6], "RPBE": [-32.4, -27.2, -23.5], "range": [15.5, 12.8, 10.9], "range_without_RPBE": [1.1, 0.9, 0.8]}}}, "in_rev-vdW-DF2": {"apart": {"Si2H6*": "it lies clear of the slab", "H*": "H to 1 Ni and 1 Si", "SiH3SiH2*": "Si to 1 Si"}, "along_the_path": {"before": {"eV_against_the_top_on_the_structures_mesh": -0.85, "parting_Si1–H3_Å": 1.52, "bonded": "no bond to the slab"}, "top": {"eV_against_the_top_on_the_structures_mesh": 0.0, "parting_Si1–H3_Å": 1.98, "bonded": "Si to 1 Si; H to 1 Si"}, "after": {"eV_against_the_top_on_the_structures_mesh": -0.72, "parting_Si1–H3_Å": 2.72, "bonded": "Si to 1 Si; H to 1 Ni and 1 Si"}}, "at_the_top": {"bonds_to_the_slab_Å": {"Si1–Si(s)": [2.69], "H3–Si(s)": [1.62]}, "own_bonds_Å": {"Si1–H2": 1.49, "Si1–H4": 1.49, "Si1–Si5": 2.35, "Si5–H6": 1.5, "Si5–H7": 1.49, "Si5–H8": 1.49}, "bader_charge_e": -0.12, "bader_charges_e": {"Si1": 1.39, "H2": -0.59, "H3": -0.53, "H4": -0.61, "Si5": 2.12, "H6": -0.63, "H7": -0.63, "H8": -0.63}, "work_function_eV": {"the_layer_alone": 5.68, "with_it": 5.18}, "wavenumbers_cm-1": "948i 44 80 105 120 130 169 325 408 473 479 605 639 726 822 871 903 907 1540 2131 2164 2180 2205 2211", "to_the_nearest_spectators_Å": ["H2–Cl(l) 2.57", "H4–Cl(l) 2.70", "H4–Cl(l) 2.90"], "structure_Å": "Si1 0.00 0.00 1.97; H2 0.99 -1.11 1.89; H3 -0.80 0.87 0.39; H4 -1.36 -0.54 2.24; Si5 0.72 1.45 3.68; H6 0.33 0.68 4.91; H7 0.07 2.78 3.70; H8 2.20 1.57 3.62; Si(s) 0.14 0.13 -0.71; Cl(l) 2.58 -3.06 1.35; Cl(l) -2.77 -2.19 0.62; Cl(l) -3.86 0.68 1.44"}}, "notes": ["The two faces' tops are bound in unlike ways, so their difference includes a change of path.", "In RPBE the reactant lies above the free molecule at this structure, so barriers and rates from that state mean little there."], "notes_on_the_results": {"doubts": ["Si2H6*, with the layer, moves an atom of the slab by about 1.11 Å, so it doesn't simply lie on the face as that was cut.", "H*, with the layer, moves an atom of the slab by about 1.37 Å, so it doesn't simply lie on the face as that was cut.", "SiH3SiH2*, with the layer, moves an atom of the slab by about 1.1 Å, so it doesn't simply lie on the face as that was cut.", "The top, with the layer, moves an atom of the slab by about 1.12 Å, so it doesn't simply lie on the face as that was cut."]}, "run_times": ["a search for a fragment's layers with the learned potential PET-MAD (126 atoms): 3,204 s on 16 vCPUs (AMD EPYC).", "anneals by molecular dynamics, and relaxations with a learned potential, and not DFT (119 atoms): 71 s on one shared H100.", "relaxations with a learned potential, and not DFT (119 atoms): 1 s on one shared H100.", "rev-vdW-DF2 relaxation of a slab in our DFT code, 5 runs (119 atoms): 66 to 132 s each on 16 vCPUs (AMD EPYC).", "rev-vdW-DF2 single point on a slab in our DFT code, with a search for lower electronic states, 4 runs (119 to 127 atoms): 76 to 1,111 s each on 16 vCPUs (AMD EPYC, Intel Xeon).", "a search for a fragment's poses with the learned potential PET-MAD (116 atoms): 408 s on 16 vCPUs (AMD EPYC).", "a search for a step's saddles with the learned potential PET-MAD, 2 runs (116 to 127 atoms): 2,129 to 2,474 s each on 16 vCPUs (AMD EPYC).", "a search for a fragment's poses among spectators with the learned potential PET-MAD (127 atoms): 921 s on 16 vCPUs (AMD EPYC).", "rev-vdW-DF2 search for a saddle and its ends in our DFT code, with the learned potential PET-MAD choosing the steps (127 atoms): 780 s on 16 vCPUs (AMD EPYC).", "r²SCAN+rVV10 single point on a slab in our DFT code, with a search for lower electronic states, 2 runs (119 to 127 atoms): 254 to 258 s each on 16 vCPUs (AMD EPYC).", "optB88-vdW single point on a slab in our DFT code, with a search for lower electronic states, 2 runs (119 to 127 atoms): 74 to 111 s each on 16 vCPUs (AMD EPYC, Intel Xeon).", "RPBE single point on a slab in our DFT code, with a search for lower electronic states, 2 runs (119 to 127 atoms): 58 to 173 s each on 16 vCPUs (AMD EPYC, Intel Xeon).", "rev-vdW-DF2 force constants of an adsorbate by finite differences in our DFT code, 2 runs (127 atoms): 319 to 407 s each on 16 vCPUs (AMD EPYC)."]}